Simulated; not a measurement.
{"formula": "GdLuS3", "space_group": "Cmcm", "property": "band gap and magnetic moments under pressure", "method": {"name": "r²SCAN, from cells of slightly less and more volume with the shape and atoms relaxed, at 0 K", "program": "dft", "known_error": "In our tests of r²SCAN on nine mostly stiff crystals without moments, the gap's dE/d ln V was on average 1.0 eV from the measured one and its dE/dP 7 meV per GPa, though a soft crystal's error per GPa can be many times that, and those tests say nothing of a magnet's slopes."}, "notes": ["The remaining notes are on the crystal's structure and ground state.", "r²SCAN can choose the wrong magnetic order, or give one to a crystal that really has none."], "caution": "The crystal's structure or ground state is in some doubt; see the notes after the results.", "structure": {"cell": {"a": 3.8, "b": 12.446, "c": 9.416}, "sites": [["Gd", "4c", 0, 0.2516, 0.25], ["Lu", "4a", 0, 0, 0], ["S", "4c", 0, 0.9086, 0.25], ["S", "8f", 0, 0.3571, 0.5666]], "relaxed_in": "r²SCAN", "starting_structure": "a guess, made by putting other elements into another crystal's structure, and relaxing or resizing it with learned potentials"}, "values": {"gap_slope_with_pressure_meV_per_GPa": -34.6, "gap_slope_with_log_volume_eV": 2.88, "least_direct_gap_slope_with_log_volume_eV": 2.25, "log_moment_slope_with_log_volume": 0.01, "hydrostatic_bulk_modulus_GPa": 83.2}, "ground_state": {"method": "r²SCAN", "program": "dft", "energy_above_hull_meV_per_atom": 6, "band_gap_eV": 0.95, "magnetic_order": "ferromagnetic", "kind_of_order_is_decided_in_this_method": false}, "notes_on_the_results": {"notes": ["With 2% less and more volume (steps of 0.02 in ln V), and the shape and atoms relaxed, in the same magnetic order, the pressure changes by +1.74 and −1.59 GPa, which is a bulk modulus of 83.2 GPa. Each 1% of volume changes a by 0.28%, b by 0.36% and c by 0.35%.", "The r²SCAN gap changes by −59 meV when squeezed and by +56 meV when stretched, so dE/d ln V is 2.88 eV and dE/dP is −34.6 meV per GPa.", "The least direct gap changes by −47 meV when squeezed and by +43 meV when stretched, so its dE/d ln V is 2.25 eV and its dE/dP is −27.1 meV per GPa.", "The integral of the spin density's size, which is 1.44 μB per atom, changes by −0.02% when squeezed and by +0.02% when stretched, so d ln m/d ln V is 0.01. The net moment doesn't change.", "The remaining notes are on the crystal's structure and ground state.", "The crystal lies 6 meV per atom above another structure of this formula, one built by analogy with a form of SmLuSe₃, in space group P2_1/m.", "The magnetic order is undecided, since the lowest states are too close to rank with confidence.", "The gap depends on the order: in r²SCAN and on the same k-points, another state, with opposed spins and no net moment, has a gap that is 0.09 eV wider.", "At its size, the gap in r²SCAN is typically 20 to 40% too narrow, by our tests, and can be under half the real one."]}, "run_times": {"this_property": ["r²SCAN relaxation in a fixed cell, 6 runs (10 atoms, 160 k-points, spin-polarised): from 11 s (1 step) to 34 s (4 steps) on 16 vCPUs (Intel Xeon), summing to 2.3 min.", "r²SCAN single point with band energies, 3 runs (10 atoms, 160 k-points, bands at 29 k-points, spin-polarised): 16 to 21 s each on 16 vCPUs (Intel Xeon), summing to 53 s.", "Together these used 50 vCPU-minutes."]}}